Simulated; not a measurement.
{"formula": "Ba3Sb2O", "space_group": "Pbam", "property": "orbital make-up of the electronic states", "method": {"name": "r²SCAN+rVV10, with Löwdin's projections of the states", "program": "our DFT code", "known_error": "In our tests on 61 crystals, our DFT code and VASP agreed within 0.05 eV on a centre and 1 point on a share nine times in ten, but another choice of orbitals often changes a share by 10 to 60% of itself, and typically moves a centre by 0.1 eV, or by 0.3 for an early metal's d and 0.7 for a metal's p."}, "notes": ["Our DFT code projects the states on free atoms' orbitals, made orthogonal by Löwdin's method, and our own script averages over energy, so counts and shares are approximate.", "A shell's centre is the mean energy of the middle 80% of its filled states, over all its element's atoms, and its marks are the means around their 10% and 90% points. Its count includes its share of the bonds, so a formally empty shell has one too.", "What a shell has below the lowest energy that is counted, as in the 2s bands of N, O and F, is left out, so its count can be short.", "Energies are from the valence-band top, and states are counted down to −12 eV, or −17 for Ba 5p and Sb 5s. A shell may have gaps between its marks, so its centre is a mean and needn't be a level. Weight in a distant band can pull a mark far out, and the centre too.", "The shares of the highest filled and the lowest empty state are means over any states that are degenerate with them. Those within 0.3 eV can differ, since a flatter band nearby can outweigh that state.", "The rest of the states lies in shells that aren't named, such as most elements' outer s, or in no orbital, as between the atoms. Most metals' empty p shells aren't projected on, so their neighbours' counts and shares take in part of that weight.", "The empty d shell of Ba is projected on for the shares, and not for the counts.", "The d shell of Ba is wide enough to take in part of the neighbours' states, so its weight in the filled states can be too high.", "These states are calculated without spin–orbit coupling, which would split Ba 5p and Sb 5p.", "The remaining notes are on the crystal's structure and ground state.", "Without spin–orbit coupling, a narrow gap in r²SCAN+rVV10 of a compound of Sb, Te, Hg or Tl can be too wide as well as too narrow."], "values": {"filled_shells": {"Ba 5p": {"electrons_per_atom": 5.9, "centre_eV": -13.18, "lower_mark_eV": -13.6, "upper_mark_eV": -12.5}, "Sb 5s": {"electrons_per_atom": 1.8, "centre_eV": -8.51, "lower_mark_eV": -9.8, "upper_mark_eV": -7.1}, "Sb 5p": {"electrons_per_atom": 4.4, "centre_eV": -1.61, "lower_mark_eV": -3.0, "upper_mark_eV": -0.4}, "O 2p": {"electrons_per_atom": 5.3, "centre_eV": -2.47, "lower_mark_eV": -2.9, "upper_mark_eV": -1.9}}, "shares_within_0.3_eV_of_the_valence_band_top_percent": {"Sb 5p": 73, "Ba 5d": 19, "O 2p": 4, "the rest": 4}, "shares_within_0.3_eV_of_the_conduction_band_bottom_percent": {"Ba 5d": 53, "Sb 5p": 32, "Sb 5s": 6, "O 2p": 1, "the rest": 9}, "shares_of_the_highest_filled_state_percent": {"Sb 5p": 74, "Ba 5d": 17, "O 2p": 7, "the rest": 2}, "shares_of_the_lowest_empty_state_percent": {"Ba 5d": 55, "Sb 5p": 26, "Sb 5s": 7, "the rest": 11}}, "structure": {"cell": {"a": 12.45, "b": 12.689, "c": 5.087}, "sites": [["Ba", "4g", 0.0289, 0.1734, 0], ["Ba", "4g", 0.1812, 0.5157, 0], ["Ba", "4h", 0.2445, 0.7391, 0.5], ["Sb", "4h", 0.0121, 0.3879, 0.5], ["Sb", "4h", 0.1121, 0.9785, 0.5], ["O", "4g", 0.2299, 0.1942, 0]], "relaxed_in": "r²SCAN+rVV10", "starting_structure": "a measured one from the Crystallography Open Database"}, "ground_state": {"method": "r²SCAN+rVV10", "program": "our DFT code", "energy_above_hull_meV_per_atom": 0, "magnetic_order": "none"}, "notes_on_the_results": {"notes": ["The highest energy at which Ba 5p holds most of the states is −12.14 eV, and the next band begins 2.25 eV above that."]}, "run_times": {"this_property": ["Our DFT code, r²SCAN+rVV10 single point with density of states, 2 runs (24 atoms, 54 k-points, 275-point k-mesh for the density of states): 79 s to 1.7 min each on 16 vCPUs (AMD EPYC).", "Of these, the runs added for the analysis of the shells (methods run: r²SCAN+rVV10) used 21 vCPU-minutes.", "Of these, the runs added for the analysis of the band edges (methods run: r²SCAN+rVV10) used 27 vCPU-minutes.", "A calculation may also rest on runs that weren't added for it."]}}